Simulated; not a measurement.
{"formula": "La2Pd4Sn3Ge", "space_group": "P-4m2", "property": "optical response and colour of a metal", "method": {"name": "r²SCAN", "program": "dft", "known_error": "In our tests on 21 metals, its reflectance near 633 nm missed the measured one by 4 percentage points in the median, but by 19 to 28 in copper, TiN and AuAl₂, and in an earlier test by 38 in VN."}, "notes": ["The spectrum is that of independent particles, without local fields or spin–orbit coupling. The free electrons' damping isn't calculated, but taken as 0.1 eV. The transitions between bands are smeared by 0.1 eV, and their lifetimes, which would smooth peaks and dips, are left out.", "A reflectance is a flat surface's at normal incidence, and the colour is that of its mirror reflection in daylight. They and ε are means over polarisations. The film is free-standing and has that mean ε, and the sunlight is AM1.5G. The sphere is far smaller than the wavelength, and a value for a range is a mean over photon energy. The dip is the lowest clear local minimum from 390 to 750 nm, and its place is only rough.", "r²SCAN misplaces the f levels of La, so the transitions from or to them are unreliable.", "The lowest plasmon is taken as the first energy at which ε₁ rises through zero with an ε₂ under 2, or under 5 if that zero is sharp. The strongest peak of energy loss can lie far higher. Over 8 eV ε₁ often grazes zero, so the plasmon can be many eV wide, and another zero could have counted. Its energy hasn't been tested against measurement."], "structure": {"cell": {"a": 4.584, "c": 10.489}, "sites": [["La", "2g", 0, 0.5, 0.2559], ["Pd", "1a", 0, 0, 0], ["Pd", "1b", 0.5, 0.5, 0], ["Pd", "2g", 0, 0.5, 0.6204], ["Sn", "1c", 0.5, 0.5, 0.5], ["Sn", "2g", 0, 0.5, 0.871], ["Ge", "1d", 0, 0, 0.5]], "relaxed_in": "r²SCAN", "starting_structure": "a calculated one from the Alexandria database"}, "values": {"unscreened_plasma_energy_of_free_electrons_eV": 4.47, "least_unscreened_plasma_energy_over_polarisations_eV": 2.99, "polarisation_of_plasmon_and_onset": "across c", "lowest_plasmon_eV": 12.47, "interband_onset_eV": null, "reflectance_percent": {"450 nm": 32, "550 nm": 53, "633 nm": 55, "650 nm": 56}, "permittivity_at_633_nm": {"ε1": -5.0, "ε2": 14}, "dip_in_reflectance": {"wavelength_nm": 440, "reflectance_percent": 31}, "interband_ε2": {"0.5 eV": 76, "0.75 eV": 37, "1 eV": 25, "1.25 eV": 20, "1.5 eV": 16, "2 eV": 13, "3 eV": 8.2, "5 eV": 7.5}, "plasmonic_quality_−ε1/ε2_at_633_nm": 0.37, "colour_CIELAB": {"L*": 77, "a*": -4, "b*": 21, "C*": 21}, "sunlight_absorbed_by_an_opaque_piece_percent": 41, "daylight_through_a_10_nm_film_percent": 39, "width_of_hyperbolic_range_eV": 0.0, "absorption_of_a_small_sphere_in_water_um2_per_um3": {"400 to 700 nm": 25, "700 to 1350 nm": 6.9}, "mean_interband_ε2_from_800_to_2500_nm": 31}, "ground_state": {"method": "r²SCAN", "program": "dft", "energy_above_hull_meV_per_atom": 24, "magnetic_order": "none"}, "notes_on_the_results": {"notes": ["The free electrons' plasma energy is 4.47 eV (5.0 across c and 3.0 along c). The plasmon is given for light polarised across c, where the crystal conducts best. That polarisation's ε₁ first rises through zero at 2.71 eV, but with an ε₂ of 6.2 that is too damped to count as a plasmon. The lowest zero that is sharp, or has little loss, is the plasmon at 12.47 eV.", "Up to 8 eV, the mean ε₂ of the transitions between bands has a local peak of 11 at 3.5 eV. For light polarised across c, the ε₂ of the transitions between bands is already over 1 at 0.3 eV, the lowest energy that is looked at, so no onset is given. A clear window, in which it stays under 1 just above the plasmon, is looked for only where the plasmon lies under 5 eV.", "At 633 nm, by axis, ε is −6.2 + 16i across c and −2.8 + 8.9i along c. Depending on the polarisation, it reflects 59% across c and 48% along c, a contrast of 11 points.", "Between 0.5 and 5 eV, a small sphere of it in water absorbs with its most prominent peak at 2.55 eV, where its cross-section for each volume is 37 μm² per μm³ and ε is −2.5 + 6.4i for the polarisation that absorbs most. By 5 eV that cross-section has risen further, to 59. The sphere's plasmon needs ε₁ near −3.5 and a small ε₂.", "From 4.83 eV to 5.40 eV, ε₁ is negative for one polarisation and positive for another, and that is the widest of several such stretches. But to count as hyperbolic it has to be larger in size than ε₂ in both, and no such range is 0.05 eV wide. Within that stretch it comes nearest at 5.08 eV, where ε is 0.37 + 7.1i across c and −0.82 + 8.1i along c."]}, "run_times": {"this_property": ["r²SCAN single point with independent-particle optics (10 atoms, 294 k-points, 147-point k-mesh for the optics, 185 bands, k·p interpolation between the k-points): 2.5 min on 4 vCPUs (AMD EPYC)."]}}